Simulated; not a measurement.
{"formula": "La3Mg2Ga4", "space_group": "C2/m", "property": "orbital make-up of the electronic states", "method": {"name": "r²SCAN, with Löwdin's projections of the states", "program": "our DFT code", "known_error": "In our tests on 61 crystals, our DFT code and VASP agreed within 0.05 eV on a centre and 1 point on a share nine times in ten, but another choice of orbitals often changes a share by 10 to 60% of itself, and typically moves a centre by 0.1 eV, or by 0.3 for an early metal's d and 0.7 for a metal's p."}, "notes": ["Our DFT code projects the states on free atoms' orbitals, made orthogonal by Löwdin's method, and our own script averages over energy, so counts and shares are approximate.", "A shell's centre is the mean energy of the middle 80% of its filled states, over all its element's atoms, and its marks are the means around their 10% and 90% points. Its count includes its share of the bonds, so a formally empty shell has one too.", "Energies are from the Fermi level, and states are counted down to −12 eV, or −17 for La 5d, Ga 4s and Ga 4p. A shell may have gaps between its marks, so its centre is a mean and needn't be a level. Weight in a distant band can pull a mark far out, and the centre too.", "Densities of states are of both spins, and are converged to about 5%, except beside narrow peaks and in dips. Those at the Fermi level are averaged over about 0.1 eV, so beside a steep edge they take in its tail.", "The rest of the states lies in shells that aren't named, such as most elements' outer s, or in no orbital, as between the atoms. Most metals' empty p shells aren't projected on, so their neighbours' counts and shares take in part of that weight.", "The d shell of La is wide enough to take in part of the neighbours' states, so its weight in the filled states and at the Fermi level can be too high.", "The f shell of La is empty in the free atom, so its count is mixed in from other states, and its weight in the filled states and at the Fermi level depends much on the projection."], "values": {"filled_shells": {"La 5d": {"electrons_per_atom": 2.2, "centre_eV": -1.66, "lower_mark_eV": -5.8, "upper_mark_eV": -0.2}, "La 4f": {"electrons_per_atom": 0.1, "centre_eV": -1.08, "lower_mark_eV": -3.7, "upper_mark_eV": -0.2}, "Ga 4s": {"electrons_per_atom": 1.2, "centre_eV": -6.07, "lower_mark_eV": -7.5, "upper_mark_eV": -3.2}, "Ga 4p": {"electrons_per_atom": 2.5, "centre_eV": -1.61, "lower_mark_eV": -4.7, "upper_mark_eV": -0.4}}, "states_at_the_fermi_level_per_eV_per_atom": 0.49, "mean_states_per_eV_per_atom_in_ranges_from_the_fermi_level": {"−1.5 to 0 eV": 0.79, "−0.3 to 0 eV": 0.64, "0 to 0.3 eV": 0.5, "0 to 1.5 eV": 0.51}, "shares_at_the_fermi_level_percent": {"La 5d": 53, "Ga 4p": 35, "La 4f": 5, "Ga 4s": 1, "the rest": 6}, "states_at_the_fermi_level_per_eV_per_atom_of_its_element": {"La 5d": 0.79, "La 4f": 0.068, "Ga 4s": 0.015, "Ga 4p": 0.39}}, "structure": {"cell": {"a": 11.58, "b": 4.566, "c": 9.003, "beta": 107.16}, "sites": [["La", "2a", 0, 0, 0], ["La", "4i", 0.3677, 0, 0.3055], ["Mg", "4i", 0.3277, 0, 0.6575], ["Ga", "4i", 0.0747, 0, 0.4152], ["Ga", "4i", 0.2831, 0, 0.9445]], "relaxed_in": "r²SCAN", "starting_structure": "a calculated one from the Alexandria database"}, "ground_state": {"method": "r²SCAN", "program": "our DFT code", "energy_above_hull_meV_per_atom": 72, "magnetic_order": "none"}, "notes_on_the_results": {"notes": ["Within 1.5 eV of the Fermi level the density of states, per eV and atom and averaged over about 0.1 eV, is highest (1.10) at −0.65 eV. It stays above half of that from −1.63 to −0.08 eV, which reaches beyond those 1.5 eV. Within 1.5 eV of the Fermi level it is lowest (0.29) at +1.15 eV."]}, "run_times": {"this_property": ["Our DFT code, r²SCAN single point with density of states (9 atoms, 324 k-points, 2,048-point k-mesh for the density of states): 52 s on 16 vCPUs (AMD EPYC)."]}}